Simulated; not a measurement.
{"formula": "TiCoRhSn", "space_group": "F-43m", "property": "optical response and colour of a metal", "method": {"name": "r²SCAN", "program": "dft", "known_error": "In our tests on 21 metals, its reflectance near 633 nm missed the measured one by 4 percentage points in the median, but by 19 to 28 in copper, TiN and AuAl₂, and in an earlier test by 38 in VN."}, "notes": ["The spectrum is that of independent particles, without local fields or spin–orbit coupling. The free electrons' damping isn't calculated, but taken as 0.1 eV. The transitions between bands are smeared by 0.1 eV, and their lifetimes, which would smooth peaks and dips, are left out.", "A reflectance is a flat surface's at normal incidence, and the colour is that of its mirror reflection in daylight. They and ε are means over polarisations. The film is free-standing and has that mean ε, and the sunlight is AM1.5G. The sphere is far smaller than the wavelength, and a value for a range is a mean over photon energy. The dip is the lowest clear local minimum from 390 to 750 nm, and its place is only rough.", "These are the figures of the magnetic order that is given, and can change much with that order. The plasma energy and colour can be far off if the moments are false.", "The remaining notes are on the crystal's structure and ground state.", "r²SCAN puts the magnetic metals Cr, Fe and Co too low in energy beside many of their compounds, so one that has been made can seem unstable, most of all where that element is among its competing phases.", "r²SCAN can give a metal moments that are too large, or that the real one lacks, and can choose the wrong order."], "caution": "Some of these results are doubtful; see the notes after them.", "values": {"unscreened_plasma_energy_of_free_electrons_eV": null, "lowest_plasmon_eV": null, "interband_onset_eV": 0.75, "reflectance_percent": {"450 nm": 53, "550 nm": 57, "633 nm": 51, "650 nm": 51}, "permittivity_at_633_nm": {"ε1": 25, "ε2": 20}, "dip_in_reflectance": {"wavelength_nm": 500, "reflectance_percent": 47}, "interband_ε2": {"0.5 eV": 0.04, "0.75 eV": 1.1, "1 eV": 21, "1.25 eV": 22, "1.5 eV": 13, "2 eV": 21, "3 eV": 24, "5 eV": 10}, "colour_CIELAB": {"L*": 78, "a*": -1, "b*": 1, "C*": 2}, "sunlight_absorbed_by_an_opaque_piece_percent": 49, "daylight_through_a_10_nm_film_percent": 15, "absorption_of_a_small_sphere_in_water_um2_per_um3": {"400 to 700 nm": 7.2, "700 to 1350 nm": 2.5}, "mean_interband_ε2_from_800_to_2500_nm": 13}, "structure": {"cell": {"a": 6.216}, "sites": [["Ti", "4a", 0, 0, 0], ["Co", "4c", 0.25, 0.25, 0.25], ["Rh", "4d", 0.75, 0.75, 0.75], ["Sn", "4b", 0.5, 0.5, 0.5]], "relaxed_in": "r²SCAN", "starting_structure": "a calculated one from the Alexandria database"}, "ground_state": {"method": "r²SCAN", "program": "dft", "energy_above_hull_meV_per_atom": 4, "magnetic_order": "ferromagnetic"}, "notes_on_the_results": {"notes": ["In this method it is a semimetal, whose few free carriers depend on how the Fermi level is smeared. Their plasma energy comes out about 1.4 eV, which is too rough to count as a value, and the plasmon gets none either.", "Up to 8 eV, the mean ε₂ of the transitions between bands has local peaks of 22 at 1.2 eV, 33 at 2.2 eV and 26 at 2.7 eV. It first reaches 1 at 0.75 eV.", "Between 0.5 and 5 eV, a small sphere of it in water absorbs with its most prominent peak at 2.40 eV, where its cross-section for each volume is 9.7 μm² per μm³ and ε is 7.8 + 20i. By 5 eV that cross-section has risen further, to 53. The sphere's plasmon needs ε₁ near −3.5 and a small ε₂.", "The remaining notes are on the crystal's structure and ground state.", "The crystal's relaxation moved far from the starting structure.", "The crystal's relaxation began in space group I-4m2 with 4 atoms in the primitive cell, and ended within 0.03 Å of the higher symmetry of space group F-43m."]}, "run_times": {"this_property": ["r²SCAN single point with independent-particle optics (4 atoms, 16×16×16 k-mesh, 67 bands, k·p interpolation between the k-points, spin-polarised): 2.4 min on 4 vCPUs (AMD EPYC)."]}}